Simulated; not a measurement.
{"formula": "Y2MnCo2", "space_group": "Immm", "property": "magnetic moments under pressure", "method": {"name": "r²SCAN, from cells of slightly less and more volume with the shape and atoms relaxed, at 0 K", "program": "dft", "known_error": "In our tests of r²SCAN on three strongly magnetic metals, the net moment's fall with pressure was within 12% of the measured one in two of them, but three times too small in YFe₂, and in 29 crystals whose d ln m/d ln V was 1 or more, another meta-GGA found no magnetic order in half, and typically differed by a factor of two in the rest."}, "notes": ["The remaining notes are on the crystal's structure and ground state.", "r²SCAN puts the magnetic metals Cr, Fe and Co too low in energy beside many of their compounds, so one that has been made can seem unstable, most of all where that element is among its competing phases.", "r²SCAN can give a metal moments that are too large, or that the real one lacks, and can choose the wrong order."], "structure": {"cell": {"a": 4.026, "b": 5.46, "c": 8.566}, "sites": [["Y", "4i", 0, 0, 0.2945], ["Mn", "2b", 0, 0.5, 0.5], ["Co", "4g", 0, 0.2894, 0]], "relaxed_in": "r²SCAN", "starting_structure": "a calculated one from the Alexandria database"}, "values": {"log_moment_slope_with_log_volume": 1.09, "hydrostatic_bulk_modulus_GPa": 81.9}, "ground_state": {"method": "r²SCAN", "program": "dft", "energy_above_hull_meV_per_atom": 57, "magnetic_order": "antiferromagnetic"}, "notes_on_the_results": {"notes": ["With 2% less and more volume (steps of 0.02 in ln V), and the shape and atoms relaxed, in the same magnetic order, the pressure changes by +1.70 and −1.57 GPa, which is a bulk modulus of 81.9 GPa. Each 1% of volume changes a by 0.33%, b by 0.34% and c by 0.33%.", "The integral of the spin density's size, which is 1.52 μB per atom, changes by −2.19% when squeezed and by +2.15% when stretched, so d ln m/d ln V is 1.09."]}, "run_times": {"this_property": ["r²SCAN relaxation in a fixed cell, 6 runs (10 atoms, 480 k-points, spin-polarised): from 13 s (1 step) to 50 s (4 steps) on 16 vCPUs, summing to 2.5 min."]}}